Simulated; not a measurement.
{"formula": "C8H18Cl3FeN2O6", "space_group": "C2", "property": "effective masses", "method": {"name": "r²SCAN+U+rVV10 without spin–orbit coupling or phonons, as the bare bands' conductivity masses, averaged over each edge's carriers at 300 K", "program": "The DFT code and BoltzTraP2 26.3.1"}, "notes": ["A carrier's mass is the harmonic mean over directions.", "The distance to the next band is the least at one k-point, among the states within 0.1 eV of the edge.", "A density-of-states mass is that of one band with both spins which would hold as many carriers.", "The moments are held in their order, which a real crystal may have lost at 300 K. Another order, even of nearly the same energy, can halve or double a heavy mass.", "Values are capped at 50 mₑ. A heavier mass is only rough, and the interpolation's noise can make it far too light.", "These masses can depend strongly on the U, and with the same U two codes differed by a quarter in one of our tests. Real carriers in such a crystal may hop as small polarons, which are left out.", "Coordinates of k are in the reciprocal axes of the conventional cell.", "The remaining notes are on the crystal's structure and ground state.", "In our tests on oxides, the gap in r²SCAN with a U missed measured ones by 0.5 eV on average, and was about as often too wide as too narrow.", "r²SCAN+U+rVV10 can choose the wrong magnetic order, or give one to a crystal that really has none."], "caution": "Some of these results are doubtful; see the notes after them.", "structure": {"cell": {"a": 9.712, "b": 9.424, "c": 8.297, "beta": 108.91}, "sites": [["N", "4c", 0.1266, -0.0004, 0.6012], ["H", "4c", 0.0219, -0.0111, 0.7868], ["H", "4c", 0.0752, 0.1617, 0.7445], ["H", "4c", 0.0789, 0.5454, 0.7281], ["H", "4c", 0.1076, 0.7859, 0.6617], ["H", "4c", 0.1442, 0.816, 0.4671], ["H", "4c", 0.137, 0.1965, 0.4885], ["H", "4c", 0.2106, 0.0502, 0.4051], ["H", "4c", 0.2113, 0.6391, 0.8537], ["H", "4c", 0.2312, 0.9959, 0.6892], ["Fe", "2a", 0, 0.6261, 0], ["C", "4c", 0.0269, 0.0623, 0.6874], ["C", "4c", 0.0725, 0.3325, 0.0758], ["C", "4c", 0.0816, 0.8507, 0.5477], ["C", "4c", 0.1218, 0.086, 0.4482], ["O", "4c", 0.1116, 0.6044, 0.8329], ["O", "4c", 0.1183, 0.4563, 0.1322], ["O", "4c", 0.1313, 0.2192, 0.1314], ["Cl", "2b", 0, 0.4479, 0.5], ["Cl", "4c", 0.1705, 0.7857, 0.1583]], "relaxed_in": "r²SCAN+U+rVV10 (U = 2.5 eV on Fe)", "starting_structure": "a measured one from the Crystallography Open Database"}, "values": {"electron_mass_mₑ": "over 50", "electron_masses_by_direction_mₑ": {"at 12° from the normal to the bc plane": "over 50", "at 12° from c": "over 50", "along b": "over 50"}, "electron_density_of_states_mass_mₑ": 21, "effective_density_of_conduction_states_at_300_K_per_cm3": 2.5e+21, "conduction_bottom_at": "Γ", "distance_to_the_next_conduction_band_of_its_spin_eV": 0.02, "distance_to_the_conduction_bottom_of_the_other_spin_eV": 1.38, "hole_mass_mₑ": 14, "hole_masses_by_direction_mₑ": {"at 4° from [101]": 5.7, "along b": 40, "at 6° from [10−1]": "over 50"}, "hole_density_of_states_mass_mₑ": 8.6, "effective_density_of_valence_states_at_300_K_per_cm3": 6.4e+20, "valence_top_at": "near k = (0.44, 0, −0.33)", "distance_to_the_next_valence_band_of_its_spin_eV": 0.12, "distance_to_the_valence_top_of_the_other_spin_eV": 0.17}, "ground_state": {"method": "r²SCAN+U+rVV10", "program": "dft", "energy_above_hull_meV_per_atom": 156, "magnetic_order": "ferromagnetic", "kind_of_order_is_decided_in_this_method": false}, "notes_on_the_results": {"notes": ["Electrons, whose edge lies at Γ: 240 mₑ at 12° from the normal to the bc plane, 280 at 12° from c and 830 along b, with a harmonic mean of 340. Their density-of-states mass, that of one band with both spins which would hold as many carriers as all their valleys do, is 21.4 mₑ. At the edge's own wavevector, the next band of its spin lies 0.06 eV higher. Among the states within 0.1 eV of the edge, that vertical distance falls to about 0.02 eV. The other spin's edge lies about 1.38 eV higher.", "Holes, whose edge lies at a point near k = (0.44, 0, −0.33): 5.68 mₑ at 4° from [101], 39.5 along b and 80 at 6° from [10−1], with a harmonic mean of 14.0. Their density-of-states mass, that of one band with both spins which would hold as many carriers as all their valleys do, is 8.63 mₑ. At the edge's own wavevector, the next band of its spin lies 0.21 eV lower. Among the states within 0.1 eV of the edge, that vertical distance falls to about 0.12 eV. The other spin's edge lies about 0.17 eV lower.", "The remaining notes are on the crystal's structure and ground state.", "Its volume ends 5% smaller than in the measured structure from which it began. The calculation leaves out thermal and zero-point expansion.", "The magnetic order is undecided, since the lowest states are too close to rank with confidence."], "on_the_method": {"known_error": "We have no test on magnets or on crystals of molecules or on bands as narrow as its electrons' and holes', whose masses depend strongly on the functional and the U, and whose real carriers often hop as small polarons."}}, "run_times": {"this_property": ["r²SCAN+U+rVV10 single point with band energies, 5 runs (38 atoms, 128 k-points, spin-polarised): from 24 s (bands at 1 k-point) to 1.8 min (bands at 320 k-points) on 16 vCPUs (AMD EPYC), summing to 5.9 min.", "BoltzTraP2, band interpolation and Boltzmann transport (38 atoms, 12 bands, 245 irreducible k-points): 6 s on 4 vCPUs (Intel Xeon).", "Together these used 95 vCPU-minutes."]}}